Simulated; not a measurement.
{"formula": "Ca2Au6Ga", "space_group": "P-3m1", "property": "relaxed structure and formation energy", "method": {"name": "r²SCAN", "program": "dft", "known_error": "On alloys and other crystals with few anions or none in our tests, it missed measured formation enthalpies by 0.05 eV per atom and volumes by 1.5% on average. Its competing phases and elements may have used any of our builds. Put on one zero, their energies agreed within 0.13 meV per atom in nine of ten, but about one magnetic run in fifty ended in another state."}, "notes": ["A learned potential took the relaxation's first steps, and DFT finished it. No distortion of lower symmetry was looked for, except any that an order of spins or orbitals brings, so the crystal may be unstable against one.", "The values with spin–orbit coupling rest on a further run, with no atom moved. All the others leave it out.", "The hull is built from a list of measured and predicted phases of these elements, in the same method. Most of those were relaxed by a learned potential and then loosely by DFT, which in a few left the potential's cell as it was.", "In our tests the cohesive energies of 22 transition metals missed by 0.4 eV per atom on average, and a compound carries its elements' errors in proportion.", "The states at the Fermi level are averaged over about 0.1 eV.", "The formation energy is relative to fcc Ca, fcc Au and α-Ga.", "Our list of phases has no other structure of this formula, so none was compared."], "values": {"formation_energy_eV_per_atom": -0.593, "energy_above_hull_meV_per_atom": 23, "cohesive_energy_eV_per_atom": 3.65, "band_gap_eV": 0.0, "states_at_fermi_level_per_eV_per_atom": 0.4, "unenhanced_sommerfeld_coefficient_mJ_per_K2_per_mol_of_atoms": 0.95, "density_g_per_cm3": 12.09, "volume_Å3_per_atom": 20.32, "magnetic_order": "none", "formation_energy_with_spin_orbit_eV_per_atom": -0.594, "band_gap_with_spin_orbit_eV": 0.0, "states_at_fermi_level_with_spin_orbit_per_eV_per_atom": 0.37, "dimensions_of_bonding": 3, "is_polar": false, "nearest_neighbours_Å": {"Au–Ga": 2.59, "Ca–Au": 3.13}, "neighbours": {"Ca": "12 Au (6 at 3.13, 3 at 3.20 and 3 at 3.49 Å)", "Au": "1 Ga at 2.59 Å, 6 Au (2 at 2.81, 2 at 2.88 and 2 at 3.20 Å) and 4 Ca (2 at 3.13, 1 at 3.20 and 1 at 3.49 Å)", "Ga": "6 Au at 2.59 Å [octahedron, angles 76 to 104°]"}, "shortest_distances_of_other_pairs_Å": {"Ca–Ga": 3.59, "Ca–Ca": 3.94}, "lowest_mixture_of_other_formulas": [{"formula": "CaAu3Ga", "space_group": "Pa-3", "share_of_atoms": 0.556, "formation_energy_eV_per_atom": -0.614, "structure_is_from": "the Materials Project"}, {"formula": "Ca2Au7", "space_group": "Cmcm", "share_of_atoms": 0.333, "formation_energy_eV_per_atom": -0.571, "structure_is_by_analogy": true}, {"formula": "CaAu2", "space_group": "Imma", "share_of_atoms": 0.111, "formation_energy_eV_per_atom": -0.763, "structure_is_from": "the Materials Project"}], "energy_above_that_mixture_meV_per_atom": 23}, "structure": {"cell": {"a": 6.011, "c": 5.843}, "sites": [["Ca", "2d", "1/3", "2/3", 0.1599], ["Au", "6i", 0.1773, 0.8227, 0.6888], ["Ga", "1a", 0, 0, 0]], "relaxed_in": "r²SCAN", "before_relaxation": {"source": "a calculated one from the Alexandria database", "space_group": "P-3m1", "cell": {"a": 6.138, "c": 5.789}, "sites": [["Ca", "2d", "1/3", "2/3", 0.1672], ["Au", "6i", 0.1784, 0.8216, 0.6901], ["Ga", "1a", 0, 0, 0]]}}, "notes_on_the_results": {"notes": ["The relaxed crystal is itself among the listed phases, one from Alexandria.", "No lower state came from starting with parallel spins."]}, "run_times": {"relaxation_and_ground_state": ["The learned potential PET-MAD, first guess at the structure, which DFT may not use (9 atoms): 11 s on 4 vCPUs (AMD EPYC).", "r²SCAN single point, 5 runs (9 atoms): from 8 s (180 k-points, light settings) to 16 s (576 k-points) on 4 vCPUs (AMD EPYC), summing to 58 s.", "r²SCAN relaxation (9 atoms, 252 k-points, 5 steps): 9 s on 16 vCPUs (AMD EPYC).", "r²SCAN single point with band energies (9 atoms, 336 k-points, bands at 177 k-points): 15 s on 16 vCPUs (AMD EPYC).", "r²SCAN single point with density of states (9 atoms, 5×5×5 k-mesh, 10×10×10 k-mesh for the density of states): 17 s on 4 vCPUs (AMD EPYC).", "r²SCAN+SOC single point with density of states (9 atoms, 5×5×5 k-mesh, 10×10×10 k-mesh for the density of states): 30 s on 16 vCPUs (Intel Xeon).", "Together these used 20 vCPU-minutes."]}}